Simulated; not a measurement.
{"formula": "FeAsO4", "space_group": "P6_422", "property": "magnetic ground state among collinear orders", "method": {"name": "r²SCAN+U (U = 2.5 eV on Fe)", "program": "dft", "known_error": "On oxides and halides with a U in our tests, it told rightly whether a magnet has a net moment or is an antiferromagnet in 158 of 184, missed measured ordered moments by 0.3 μB on average, and gave an order to 10 of 11 that really have none. Its competing phases and elements may have used any of our builds. Put on one zero, their energies agreed within 0.13 meV per atom in nine of ten, but about one magnetic run in fifty ended in another state."}, "notes": ["The moments are spins alone, and a site's is that within a sphere whose radius is about 0.4 of its atom's shortest bond.", "In our tests on oxides, the gap in r²SCAN with a U missed measured ones by 0.5 eV on average, and was about as often too wide as too narrow."], "caution": "Some of these results are doubtful; see the notes after them.", "structure": {"cell": {"a": 5.538, "c": 12.13}, "sites": [["Fe", "3c", 0.5, 0, 0], ["As", "3d", 0.5, 0, 0.5], ["O", "12k", 0.1925, 0.4131, 0.7543]], "relaxed_in": "r²SCAN+U (U = 2.5 eV on Fe)", "starting_structure": "a calculated one from the Open Quantum Materials Database"}, "values": {"magnetic_order": "antiferromagnetic", "kind_of_order_is_decided_in_this_method": true, "net_moment_μB_per_formula_unit": 0.0, "site_moments_μB": {"Fe": [3.83, -3.83], "O": [0.11, -0.11]}, "list_of_orders": [{"order": "the ground state's order (spins opposed in all of the Fe–Fe pairs at 4.90 Å and none at 5.54 Å)", "energy_meV_per_magnetic_atom": -29}, {"order": "spins opposed in 1/3 of the Fe–Fe pairs at 4.90 Å and 2/3 at 5.54 Å", "energy_meV_per_magnetic_atom": -25}, {"order": "spins opposed in 2/3 of the Fe–Fe pairs at 4.90 Å and none at 5.54 Å", "energy_meV_per_magnetic_atom": -19.6}, {"order": "spins opposed in 2/3 of the Fe–Fe pairs at 4.90 Å and 2/3 at 5.54 Å", "energy_meV_per_magnetic_atom": -18.7}, {"order": "parallel spins", "energy_meV_per_magnetic_atom": 0}]}, "ground_state": {"method": "r²SCAN+U", "program": "dft", "energy_above_hull_meV_per_atom": 71}, "notes_on_the_results": {"notes": ["By their coarse meshes of k-points, the list's energies can be several meV off.", "The crystal lies 71 meV per atom above another structure of this formula, one from our own calculations in space group Pbcn.", "Another structure of this formula, a measured one (COD 1544550) in space group P2_1/c, lies 68 meV per atom below the crystal.", "Spins are opposed in all of the Fe–Fe pairs at 4.90 Å and in none at 5.54 Å. The spins form alternating (001) layers, 4.0 Å apart.", "This is the lowest state found from six collinear starts. The list's distances and energies, per Fe, are from rougher runs with fewer k-points, on the structure relaxed from parallel spins. With the full k-points, and relaxed only where that promised a gain, this state lies 29 meV per Fe below parallel spins. Relaxing this order promised next to no gain, so its structure is the one to which the parallel start relaxed. The list leaves out the state without moments, which lies at +4231.", "By our own fit to the orders' energies, the couplings compete. So a non-collinear order, which this search leaves out, may be lower."]}}